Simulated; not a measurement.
{"formula": "SrIrInGa", "space_group": "R3m", "property": "orbital make-up of the electronic states", "method": {"name": "r²SCAN, with Löwdin's projections of the states", "program": "our DFT code", "known_error": "In our tests on 61 crystals, our DFT code and VASP agreed within 0.05 eV on a centre and 1 point on a share nine times in ten, but another choice of orbitals often changes a share by 10 to 60% of itself, and typically moves a centre by 0.1 eV, or by 0.3 for an early metal's d and 0.7 for a metal's p."}, "notes": ["Our DFT code projects the states on free atoms' orbitals, made orthogonal by Löwdin's method, and our own script averages over energy, so counts and shares are approximate.", "A shell's centre is the mean energy of the middle 80% of its filled states, over all its element's atoms, and its marks are the means around their 10% and 90% points. Its count includes its share of the bonds, so a formally empty shell has one too.", "Energies are from the Fermi level, and states are counted down to −12 eV, or −17 for In 5s, In 5p, Ga 4s and Ga 4p. A shell may have gaps between its marks, so its centre is a mean and needn't be a level. Weight in a distant band can pull a mark far out, and the centre too.", "Densities of states are of both spins, and are converged to about 5%, except beside narrow peaks and in dips. Those at the Fermi level are averaged over about 0.1 eV, so beside a steep edge they take in its tail.", "The rest of the states lies in shells that aren't named, such as most elements' outer s, or in no orbital, as between the atoms. Most metals' empty p shells aren't projected on, so their neighbours' counts and shares take in part of that weight.", "The empty d shell of Sr is projected on for the shares, and not for the counts.", "The d shell of Sr is wide enough to take in part of the neighbours' states, so its weight at the Fermi level can be too high.", "These states are calculated without spin–orbit coupling, which would split In 5p and Ir 5d."], "structure": {"cell": {"a": 4.404, "c": 17.309}, "sites": [["Sr", "3a", 0, 0, 0], ["Ir", "3a", 0, 0, 0.1989], ["In", "3a", 0, 0, 0.8014], ["Ga", "3a", 0, 0, 0.5469]], "relaxed_in": "r²SCAN", "starting_structure": "a calculated one from the Alexandria database"}, "values": {"filled_shells": {"Ir 5d": {"electrons_per_atom": 8.3, "centre_eV": -2.3, "lower_mark_eV": -4.1, "upper_mark_eV": -1.1}, "In 5s": {"electrons_per_atom": 1.3, "centre_eV": -5.45, "lower_mark_eV": -8.6, "upper_mark_eV": -1.4}, "In 5p": {"electrons_per_atom": 2.2, "centre_eV": -2.68, "lower_mark_eV": -7.1, "upper_mark_eV": -0.4}, "Ga 4s": {"electrons_per_atom": 1.2, "centre_eV": -6.74, "lower_mark_eV": -9.0, "upper_mark_eV": -2.8}, "Ga 4p": {"electrons_per_atom": 2.3, "centre_eV": -3.14, "lower_mark_eV": -6.5, "upper_mark_eV": -0.5}}, "states_at_the_fermi_level_per_eV_per_atom": 0.35, "mean_states_per_eV_per_atom_in_ranges_from_the_fermi_level": {"−1.5 to 0 eV": 0.53, "−0.3 to 0 eV": 0.41, "0 to 0.3 eV": 0.48, "0 to 1.5 eV": 0.45}, "shares_at_the_fermi_level_percent": {"Ir 5d": 27, "Ga 4p": 23, "In 5p": 21, "Sr 4d": 18, "In 5s": 2, "Ga 4s": 2, "the rest": 8}, "states_at_the_fermi_level_per_eV_per_atom_of_its_element": {"Sr 4d": 0.25, "Ir 5d": 0.38, "In 5s": 0.029, "In 5p": 0.29, "Ga 4s": 0.025, "Ga 4p": 0.31}}, "ground_state": {"method": "r²SCAN", "program": "our DFT code", "energy_above_hull_meV_per_atom": 135, "magnetic_order": "none"}, "notes_on_the_results": {"notes": ["Within 1.5 eV of the Fermi level the density of states, per eV and atom and averaged over about 0.1 eV, is highest (0.87) at −1.00 eV. It stays above half of that from −1.28 to −0.18 eV. Within 1.5 eV of the Fermi level it is lowest (0.24) at +1.20 eV."]}, "run_times": {"this_property": ["Our DFT code, r²SCAN single point with density of states, 2 runs (4 atoms, 10×10×10 k-mesh, 18×18×18 k-mesh for the density of states): 12 to 47 s each on 16 vCPUs.", "Of these, the runs added for the analysis of the shells (methods run: r²SCAN) used 3.2 vCPU-minutes.", "Of these, the runs added for the analysis of the Fermi level (methods run: r²SCAN) used 13 vCPU-minutes.", "A calculation may also rest on runs that weren't added for it."]}}